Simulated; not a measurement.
{"compound": "Al(iPr-amd)2Cl", "formula": "C16H34AlClN4", "g_per_mol": 344.9, "ligands_with_charges_guessed_from_their_bond_lengths": {"iPr-amd": "CC(C)N=C(C)[N-]C(C)C, bound by 2 N in the start", "Cl": "[Cl-], bound by 1 Cl in the start"}, "crystal": "This packing is hypothetical. The start is the measured structure of Ga(iPr-amd)2Cl (at 120 K, Brazeau et al., 2007, doi:10.1039/b706044k; COD 7005847), with its Ga replaced by Al. A real crystal of the compound, if there is one, may pack or join in another way, which would probably make it less volatile. As it's used here, it's in C2/c and is made of molecules, with 2 C16H34AlClN4 in a primitive cell.", "method": "Plane-wave PAW DFT in VASP 6.6.1, at 520 eV, without spin–orbit coupling. rev-vdW-DF2 relaxed the crystal, with its cell and in its starting symmetry unless a mode at Γ proved clearly unstable, and the free molecule. r²SCAN-D4, r²SCAN+rVV10 and, in all but the dearest crystals, PBE0-D4 are single points on those structures. The compound is taken to stay this crystal and to evaporate whole: melting, other crystal forms, the loss of a ligand and decomposition weren't calculated, so a value doesn't show that it can be sublimed. Each molecule is in a cube that keeps it over 9 Å from its images, with a dipole correction. The crystal's k-mesh is 2×2×2 for its energies, in a primitive cell of 8.5×8.5×13.9 Å, and repeats over at least 10.5 Å for its relaxation. PBE0's exact exchange is cut off at 7 Å in both phases. No larger or smaller molecule was tried in the vapour. Its vibrations weren't calculated, so it has no vapour pressure, and the crystal's stability is untested.", "known_errors": ["In a check against measurements, rev-vdW-DF2 met our marks for enthalpies and temperatures, but missed our mark for changes between like compounds. They're mostly halides, carbonyls, cyclopentadienyls and β-diketonates, with no amide or alkoxide. Some vibrations, single points and gases' shapes were redone after its first scores.", "On 69 measured crystals the enthalpy's mean error was 13% in rev-vdW-DF2, 13% in r²SCAN-D4, 19% in r²SCAN+rVV10 and 11% in PBE0-D4, with biases of +8%, +3%, +17% and +3%. Part of that is the measurements', as two of one compound differ by 13% on average, in the 39 that have several. In rev-vdW-DF2 the change between 92 like pairs was off by 14 kJ/mol (81% of its mean size), with the right sign in 40 of the 53 changes of 10 kJ/mol or more.", "On 29, the kelvins at which a measured pressure is reached were off by 8%, 12%, 8% and 12%, in that order of methods, and the pressures by a mean 1.0, 1.6, 1.0 and 1.7 powers of ten. For the 16 metal-organics, hypothetical packings included, log10 of the calculated pressure over the measured one averaged +1.2, +1.9, +0.1 and +2.4, and 9 M(acac)3's entropies of sublimation were 12 to 20% too high, which r²SCAN+rVV10's high enthalpies offset.", "Hypothetical packings were off by 24% in 25 enthalpies and 15% in 6 temperatures, in rev-vdW-DF2. The worst temperature, ZrBr4's, was off by -44%.", "A second DFT program, our DFT code, repeated 44 early crystals' static energies on the same structures. It differed by a mean 1.5% in r²SCAN+rVV10, but was always lower in rev-vdW-DF2: by 4 to 7% for compounds with carbon, and by up to 18% for halides.", "In small crystals, 680 eV (six tested) or finer grids (five) moved the static energies by 0.6% at most. Another 3 Å on the least vacuum and the mesh's least repeat (eleven) moved them by up to 0.3%, or 2% in SbI3. A larger cell for the vibrations moved six crystals' entropies by up to 1.6%, and their lowest optical modes by up to 7%, but in 39 whose first cell had forces of over 0.04 eV/Å it moved the entropy by up to 6%, and in 17 of those a low mode by 10 to 58%. ", "For a random 30 early molecules of over 35 atoms, a longer search of the gas's shapes, from another seed, gained at most 0.6 kJ/mol (0.3% of the static energy). "], "spin": {"net_unpaired_electrons": "0", "about": "No other spin of the crystal's own molecule was calculated."}, "sublimation": [{"change": "Al(iPr-amd)2Cl, crystal → Al(iPr-amd)2Cl, gas", "static_energy_kJ_per_mol": {"rev-vdW-DF2": 142.2, "r²SCAN-D4": 125.8, "r²SCAN+rVV10": 146.3, "PBE0-D4": 117.9, "range": "28.4 kJ/mol, 21% of their mean size"}, "enthalpy_at_298_K_kJ_per_mol_guessed_as_2RT_less": {"rev-vdW-DF2": 137.3, "r²SCAN-D4": 120.8, "r²SCAN+rVV10": 141.3, "PBE0-D4": 113.0, "range": "28.3 kJ/mol, 22% of their mean size"}}], "parts_of_the_first_static_energy_kJ_per_mol": {"parting_the_rigid_molecules_in_rev-vdW-DF2": 152.9, "their_relaxing_in_the_gas_in_rev-vdW-DF2": -10.7, "the_D4_term_of_r²SCAN-D4": 80.6, "the_D4_term_of_PBE0-D4": 131.0}, "in_rev-vdW-DF2": {"mean_bonds_Å": {"relaxed_crystal": {"Al–Cl": 2.198, "Al–N": 1.982}, "gas": {"Al–Cl": 2.187, "Al–N": 1.978}}, "crystal": {"density_g_per_cm3": 1.198, "short_contacts_between_molecules_Å": {"Cl···H": 2.78, "H···H": 2.2, "C···C": 3.34, "Al···C": 4.36}, "space_group": "C2/c", "hall_symbol": "-C 2yc", "cell_Å_and_degrees": [11.461, 12.674, 13.852, 90.0, 108.121, 90.0], "fractional_sites": "Cl 0.5000 0.4180 0.2500; Al 0.5000 0.2446 0.2500; N 0.6471 0.1670 0.3177; N 0.5231 0.2228 0.4007; C 0.6254 0.1689 0.4078; C 0.7061 0.1170 0.5023; C 0.8078 0.1603 0.2361; C 0.6734 0.0011 0.2351; C 0.4307 0.1718 0.5355; C 0.4145 0.3581 0.4676; C 0.7369 0.0983 0.2944; C 0.4929 0.2580 0.4909; H 0.6985 0.1557 0.5710; H 0.8032 0.1172 0.5060; H 0.6782 0.0339 0.5044; H 0.7437 0.1923 0.1657; H 0.8747 0.1090 0.2165; H 0.3573 0.7274 0.2813; H 0.6233 0.9574 0.2786; H 0.7415 0.9480 0.2194; H 0.6067 0.0261 0.1625; H 0.4865 0.0993 0.5517; H 0.3396 0.1519 0.4827; H 0.4180 0.1991 0.6072; H 0.4618 0.4214 0.4401; H 0.3952 0.3856 0.5367; H 0.8263 0.8434 0.4083; H 0.8034 0.0702 0.3661; H 0.5793 0.2789 0.5507"}, "gas": {"Al(iPr-amd)2Cl": {"search": "The learned potential OrbMol-v2 relaxed 40 shaken starts, with any groups turned, and no other isomer tried. DFT relaxed the shape that it has in the crystal's start, and the potential's lowest. The second ended lower, by 4.4 kJ/mol.", "ligand_atoms_at_bonding_distance": "Al has 1 Cl and 4 N", "dipole_D": 4.69, "structure_Å": "Cl -0.716 -0.781 -2.395; Al -0.088 -0.131 -0.403; N -1.033 1.302 0.481; N -1.724 -0.788 0.601; N 1.400 -0.840 0.624; N 1.674 0.670 -0.951; C -1.999 0.474 0.920; C 2.286 -0.069 -0.031; C -3.217 0.945 1.663; C 3.759 -0.049 0.269; C -1.547 3.549 -0.392; C 0.431 3.148 1.147; C -2.690 -2.388 2.236; C -2.347 -3.025 -0.181; C 1.326 -3.029 1.720; C 0.978 -0.891 3.043; C 2.829 0.271 -3.096; C 1.441 2.341 -2.718; C -0.995 2.727 0.780; C -2.671 -1.885 0.785; C 1.698 -1.551 1.860; C 2.364 1.311 -2.067; H -4.009 0.186 1.653; H -3.610 1.873 1.227; H -2.962 1.153 2.715; H 4.303 0.589 -0.435; H 4.180 -1.064 0.224; H 3.932 0.336 1.287; H -1.520 4.627 -0.167; H -2.587 3.266 -0.614; H -0.952 3.366 -1.299; H 0.782 2.590 2.029; H 0.472 4.224 1.376; H 1.121 2.935 0.317; H -3.452 -3.173 2.362; H -2.914 -1.577 2.946; H -1.712 -2.813 2.510; H -2.396 -2.684 -1.223; H -3.056 -3.855 -0.038; H -1.330 -3.409 -0.003; H 0.252 -3.133 1.506; H 1.549 -3.580 2.647; H 1.882 -3.493 0.892; H 1.302 0.156 3.158; H 1.188 -1.425 3.983; H -0.109 -0.896 2.872; H 1.958 -0.270 -3.497; H 3.362 0.757 -3.929; H 3.507 -0.467 -2.638; H 1.175 3.139 -2.009; H 1.936 2.805 -3.584; H 0.516 1.855 -3.064; H -1.633 2.923 1.663; H -3.692 -1.529 0.536; H 2.786 -1.498 2.051; H 3.255 1.852 -1.688"}}}, "run_times": ["r²SCAN single point on a molecule, to choose its spin, in VASP (56 atoms): 59 s on 16 vCPUs (AMD EPYC).", "rev-vdW-DF2 relaxation of a crystal and its cell in VASP (112 atoms): 444 s on 16 vCPUs (AMD EPYC).", "single points on a crystal, up to r²SCAN+rVV10, in VASP (112 atoms): 524 s on 16 vCPUs (AMD EPYC).", "single points on a crystal, up to PBE0, in VASP (112 atoms): 2,772 s on 16 vCPUs (AMD EPYC).", "rev-vdW-DF2 single point on a molecule in its crystal's shape, in VASP (56 atoms): 122 s on 16 vCPUs (Intel Xeon).", "a search of a molecule's shapes, with the learned potential OrbMol-v2 (56 atoms): 284 s on 8 vCPUs (AMD EPYC).", "rev-vdW-DF2 relaxation of a molecule in VASP, 2 runs (56 atoms): 727 to 1,216 s each on 16 vCPUs (AMD EPYC).", "single points on a molecule, up to r²SCAN+rVV10, in VASP (56 atoms): 580 s on 16 vCPUs (AMD EPYC).", "single points on a molecule, up to PBE0, in VASP (56 atoms): 304 s on 16 vCPUs (AMD EPYC)."]}